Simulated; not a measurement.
{"formula": "MgPTe3", "space_group": "R-3", "property": "orbital make-up of the electronic states", "method": {"name": "r²SCAN+rVV10, with Löwdin's projections of the states", "program": "our DFT code", "known_error": "In our tests on 61 crystals, our DFT code and VASP agreed within 0.05 eV on a centre and 1 point on a share nine times in ten, but another choice of orbitals often changes a share by 10 to 60% of itself, and typically moves a centre by 0.1 eV, or by 0.3 for an early metal's d and 0.7 for a metal's p."}, "notes": ["Our DFT code projects the states on free atoms' orbitals, made orthogonal by Löwdin's method, and our own script averages over energy, so counts and shares are approximate.", "A shell's centre is the mean energy of the middle 80% of its filled states, over all its element's atoms, and its marks are the means around their 10% and 90% points. Its count includes its share of the bonds, so a formally empty shell has one too.", "Energies are from the valence-band top, and states are counted down to −17 eV. A shell may have gaps between its marks, so its centre is a mean and needn't be a level. Weight in a distant band can pull a mark far out, and the centre too.", "The shares of the highest filled and the lowest empty state are means over any states that are degenerate with them. Those within 0.3 eV can differ, since a flatter band nearby can outweigh that state.", "The rest of the states lies in shells that aren't named, such as most elements' outer s, or in no orbital, as between the atoms. Most metals' empty p shells aren't projected on, so their neighbours' counts and shares take in part of that weight.", "These states are calculated without spin–orbit coupling, which would split Te 5p.", "The remaining notes are on the crystal's structure and ground state.", "The gap in r²SCAN+rVV10 is typically 20 to 30% too narrow, by our tests."], "structure": {"cell": {"a": 6.971, "c": 21.363}, "sites": [["Mg", "6c", 0, 0, 0.1707], ["P", "6c", 0, 0, 0.4473], ["Te", "18f", 0.0044, 0.3248, 0.0805]], "relaxed_in": "r²SCAN+rVV10", "starting_structure": "a calculated one from the Alexandria database"}, "values": {"filled_shells": {"P 3p": {"electrons_per_atom": 3.2, "centre_eV": -5.58, "lower_mark_eV": -11.1, "upper_mark_eV": -2.3}, "Te 5s": {"electrons_per_atom": 1.9, "centre_eV": -10.45, "lower_mark_eV": -12.5, "upper_mark_eV": -5.9}, "Te 5p": {"electrons_per_atom": 4.5, "centre_eV": -2.03, "lower_mark_eV": -5.1, "upper_mark_eV": -0.4}}, "shares_within_0.3_eV_of_the_valence_band_top_percent": {"Te 5p": 96, "P 3p": 1, "the rest": 3}, "shares_within_0.3_eV_of_the_conduction_band_bottom_percent": {"Te 5p": 58, "P 3p": 14, "Te 5s": 1, "the rest": 27}, "shares_of_the_highest_filled_state_percent": {"Te 5p": 98, "P 3p": 1, "the rest": 2}, "shares_of_the_lowest_empty_state_percent": {"Te 5p": 55, "P 3p": 16, "Te 5s": 1, "the rest": 28}}, "ground_state": {"method": "r²SCAN+rVV10", "program": "our DFT code", "energy_above_hull_meV_per_atom": 47, "magnetic_order": "none"}, "run_times": {"this_property": ["Our DFT code, r²SCAN+rVV10 single point with density of states (10 atoms, 5×5×5 k-mesh, 10×10×10 k-mesh for the density of states): 25 s on 16 vCPUs (AMD EPYC)."]}}